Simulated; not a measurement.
{"formula": "Cr3GeN", "space_group": "P-4m2", "property": "Bader charges", "method": {"name": "r²SCAN, with Bader's analysis of the density", "program": "our DFT code", "known_error": "In our tests on over 100 crystals, our DFT code's and VASP's mean charges of an element differed by 0.01 e in the median, and by about 0.3 e at most, in perchlorates, where our DFT code's match a calculation with all the electrons."}, "notes": ["A Bader charge is not an oxidation state: in a salt it's usually smaller, and in an alloy it also counts how the atoms share the space.", "Our own script averages the atoms' charges, and gives any maximum of the density on a bond between two like atoms of a non-metal or metalloid to those atoms.", "Electrons between the atoms, as in an electride, count as an atom's unless the density has a maximum there.", "The remaining notes are on the crystal's structure and ground state.", "A non-collinear magnetic order, of which none was calculated, may be lower.", "r²SCAN can give a metal moments that are too large, or that the real one lacks, and can choose the wrong order.", "r²SCAN puts the magnetic metals Cr, Fe and Co too low in energy beside many of their compounds, so this crystal's energy above the hull may be too high."], "caution": "The crystal's structure or ground state is in some doubt; see the notes after the results.", "structure": {"cell": {"a": 3.993, "c": 3.979}, "sites": [["Cr", "1a", 0, 0, 0], ["Cr", "2g", 0, 0.5, 0.4321], ["Ge", "1b", 0.5, 0.5, 0], ["N", "1d", 0, 0, 0.5]], "relaxed_in": "r²SCAN", "starting_structure": "a calculated one from the Alexandria database"}, "values": {"mean_charges_e": {"Cr": 0.9, "Ge": -0.99, "N": -1.72}, "mean_basin_volumes_Å3": {"Cr": 10.9, "Ge": 20.7, "N": 9.9}}, "ground_state": {"method": "r²SCAN", "program": "our DFT code", "energy_above_hull_meV_per_atom": 54, "magnetic_order": "antiferromagnetic"}, "notes_on_the_results": {"notes": ["The remaining notes are on the crystal's structure and ground state.", "The crystal's relaxation began in space group Pm-3m with 5 atoms in the primitive cell, and didn't keep that symmetry.", "Another structure of this formula, one built by analogy with a form of V₃GeN, in space group Cmcm, lies 37 meV per atom below the crystal.", "Another structure of this formula, a measured one (COD 1534296) in space group P-42_1m, lies 21 meV per atom below the crystal."]}, "run_times": {"this_property": ["Our DFT code, r²SCAN single point with Bader charges (10 atoms, 648 k-points, spin-polarised): 74 s on 4 vCPUs (Intel Xeon)."]}}